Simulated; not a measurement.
{"material": "amorphous Zr₅₃Ta₄₇ oxide", "family": "optical oxide films and glasses", "design": {"base": "Zr", "second": "Ta", "second_percent": 47, "third": null, "third_percent": 0, "fourth": null, "fourth_percent": 0}, "nominal_atomic_percent": {"O": 69.09, "Ta": 14.53, "Zr": 16.38}, "method": "One cell of this glass, which learned potentials quenched from the melt and DFT then relaxed. One cell's values scatter about the glass's. Springs kept the hot anions from pairing. So fast a quench leaves more disorder than a real glass has, and the composition may really crystallise or unmix. VASP then calculated the cells in r²SCAN+rVV10 at one k-point, without spin. A cell counts as relaxed if no force is over 0.15 eV/Å. A learned potential proposes how the ions follow a strain or a field, and directions in which it slides are pinned. That can leave one cell's modulus a fifth too high. The moduli are Voigt's averages, an upper bound. Neighbours are counted within 1.32 times the cation's usual distance to its three nearest anions, and their means are over the cations. The mean bond length averages each kind of bond's median. The formation energy is from the elements' crystals and molecules, whose runs had their own cutoff and k-meshes, with no correction. The electrons' responses are plain r²SCAN's. The spectrum is of independent electrons on a finer mesh, with the empty bands raised by HSE06's shift. Tauc's line is fitted where α is 30,000 to 200,000 per cm, and no gap is given where it ends well below the cells' lowest transitions. The index is at 633 nm, from ε∞ in a finite field, with that spectrum's dispersion.", "check_against_measurements": {"summary": "Against measurements on dense films and bulk glasses of oxides and oxynitrides, this method's mean error, and its root-mean-square error in a change, were: density 1% low and 5% (45 cases); Young's modulus 18% low and 21% (29 cases); index 1% high and 3% (34 cases); dielectric constant κ 3% low and 37% (76 cases); Tauc gap 13% low and 23% (31 cases, and 1 with no value). Over amorphous materials of all sorts, they were 1% high and 2% for 50 bond lengths, and 1% high and 13% for 53 coordination numbers. No formation energy or thermal conductivity was compared.", "properties": {"density": {"bar": "met", "least_change_taken_as_resolved": "12%"}, "Young's modulus": {"bar": "missed, with an error in a change of 21% (23% among films), against a bar of 11% and 64% for predicting no change", "least_change_taken_as_resolved": "26%"}, "refractive index": {"bar": "missed, with an error in a change of 4.1% among films, against a bar of 3.5% and 19% for predicting no change", "least_change_taken_as_resolved": "7%"}, "dielectric constant κ": {"bar": "missed, with an error in a change of 37% (45% among films), against a bar of 15% and 90% for predicting no change", "least_change_taken_as_resolved": "57%"}, "Tauc gap": {"bar": "missed, with an error in a change of 23%, against a bar of 9% and 39% for predicting no change", "least_change_taken_as_resolved": "26%"}, "mean bond length": {"bar": "missed, with an error in a change of 2.7% among films, against a bar of 2% and 22% for predicting no change", "least_change_taken_as_resolved": "4%"}, "mean coordination number": {"bar": "missed, with an error in a change of 13% (15% among films), against a bar of 10% and 69% for predicting no change", "least_change_taken_as_resolved": "17%"}}}, "known_limit": "In the comparison with measurements, five of nine films with much La or Zr had a calculated κ of 1.6 to 1.8 times the measured one, though two of LaLuO₃ had a third too little. So a rise in κ that comes from adding either may not be real.", "atoms_in_the_cell": {"O": 67, "Ta": 14, "Zr": 16}, "density_g_per_cm3": 6.849, "youngs_modulus_gpa": 119.902, "mean_coordination": 6.4, "mean_bond_length_angstrom": 2.075, "formation_energy_ev_per_atom": -3.353, "static_dielectric_constant": 23.286, "refractive_index": 2.178, "tauc_gap_ev": 4.874, "bulk_modulus_gpa": 98.132, "shear_modulus_gpa": 46.246, "electronic_dielectric_constant": 4.564, "hse06_gap_between_levels_at_gamma_ev": 4.843, "failures": [], "structure_from_the_learned_potential": {"cubic_cell_side_angstrom": 10.768, "positions_angstrom": {"O": [[4.15, 0.124, 2.367], [0.876, 9.935, 10.679], [6.238, 0.374, 10.103], [6.581, 0.919, 2.253], [0.808, 1.612, 1.091], [8.777, 9.64, 4.74], [8.16, 4.978, 10.295], [4.323, 2.908, 0.865], [2.04, 5.121, 5.545], [2.591, 8.764, 1.477], [0.282, 10.13, 8.22], [6.397, 4.957, 1.922], [8.732, 2.996, 1.717], [7.892, 8.141, 6.498], [4.485, 6.277, 5.604], [5.457, 8.482, 6.018], [9.001, 6.091, 3.25], [5.042, 4.985, 10.222], [8.317, 10.716, 7.202], [5.509, 4.702, 7.537], [4.615, 6.879, 8.145], [7.081, 8.184, 3.221], [10.673, 7.579, 7.656], [8.911, 7.006, 0.671], [0.281, 10.457, 5.634], [2.307, 7.331, 6.95], [1.35, 2.524, 9.541], [1.192, 2.578, 6.461], [3.074, 9.746, 5.726], [1.2, 3.295, 3.489], [4.089, 6.552, 1.258], [4.532, 2.491, 8.734], [5.329, 0.822, 7.012], [6.281, 2.423, 5.134], [3.378, 9.123, 9.308], [1.393, 10.737, 3.264], [4.542, 3.468, 3.305], [4.274, 8.249, 3.462], [10.146, 9.156, 2.466], [6.549, 7.34, 9.842], [3.175, 0.988, 10.464], [10.617, 4.477, 1.258], [3.206, 1.755, 4.562], [2.723, 0.636, 7.794], [9.317, 0.497, 10.714], [10.68, 5.135, 9.401], [2.408, 4.261, 8.448], [2.411, 6.733, 9.797], [1.126, 6.614, 1.717], [5.91, 10.518, 4.402], [10.638, 5.062, 6.796], [7.134, 2.971, 7.908], [10.198, 7.573, 5.143], [1.987, 7.407, 4.364], [3.165, 5.272, 3.051], [8.699, 8.764, 9.361], [5.284, 8.94, 0.486], [3.931, 3.602, 6.08], [9.804, 1.397, 3.35], [7.699, 9.657, 0.983], [6.795, 2.934, 10.49], [2.489, 4.446, 0.397], [7.187, 6.1, 5.138], [7.724, 5.765, 8.058], [5.928, 9.491, 8.298], [9.997, 2.323, 8.385], [0.135, 7.562, 10.233]], "Ta": [[10.329, 10.458, 3.818], [1.093, 5.682, 0.054], [0.721, 6.581, 6.064], [2.698, 7.233, 2.557], [3.742, 8.077, 5.282], [3.23, 2.921, 10.022], [4.597, 4.646, 1.612], [10.659, 2.774, 2.176], [6.671, 4.329, 9.25], [2.862, 3.771, 4.385], [6.879, 9.213, 9.965], [8.284, 7.396, 4.402], [5.614, 2.742, 6.816], [0.533, 3.552, 7.903]], "Zr": [[6.66, 10.121, 6.279], [2.083, 0.713, 5.965], [5.94, 9.588, 2.369], [0.144, 0.884, 9.602], [3.533, 5.409, 7.216], [7.56, 1.372, 0.593], [2.362, 10.722, 1.473], [9.067, 6.605, 9.362], [5.147, 1.489, 3.628], [4.442, 7.347, 10.104], [9.64, 9.357, 6.805], [9.744, 8.992, 0.562], [1.447, 8.542, 9.0], [6.322, 6.713, 6.841], [8.435, 5.142, 1.587], [4.391, 0.167, 8.837]]}}, "structure_relaxed_by_dft": {"cubic_cell_side_angstrom": 10.709, "positions_angstrom": {"O": [[4.137, 0.108, 2.284], [0.86, 9.835, 10.683], [6.101, 0.339, 10.079], [6.556, 0.905, 2.231], [0.831, 1.572, 1.143], [8.575, 9.652, 4.816], [8.137, 4.956, 10.25], [4.314, 2.861, 0.852], [2.046, 5.176, 5.551], [2.603, 8.666, 1.435], [0.387, 10.001, 8.203], [6.324, 4.929, 1.941], [8.623, 3.001, 1.725], [7.895, 8.098, 6.585], [4.455, 6.292, 5.577], [5.512, 8.449, 5.927], [8.978, 6.068, 3.269], [5.063, 5.019, 10.149], [8.235, 0.005, 7.273], [5.499, 4.695, 7.504], [4.557, 6.911, 8.062], [7.06, 8.132, 3.163], [10.556, 7.47, 7.656], [8.795, 7.013, 0.65], [0.199, 10.466, 5.665], [2.25, 7.319, 6.973], [1.223, 2.717, 9.619], [1.382, 2.758, 6.188], [3.087, 9.725, 5.884], [1.084, 3.289, 3.485], [4.072, 6.491, 1.313], [4.54, 2.474, 8.712], [5.221, 0.812, 6.915], [6.278, 2.363, 5.089], [3.386, 9.092, 9.274], [1.329, 10.566, 3.293], [4.442, 3.44, 3.343], [4.242, 8.236, 3.448], [9.931, 9.019, 2.529], [6.617, 7.283, 9.468], [3.002, 0.985, 10.392], [10.536, 4.419, 1.176], [3.155, 1.681, 4.528], [2.559, 0.822, 7.86], [9.336, 0.62, 10.549], [10.65, 5.085, 9.249], [2.458, 4.164, 8.351], [2.446, 6.626, 9.735], [1.093, 6.547, 1.722], [5.814, 10.441, 4.329], [10.528, 5.009, 6.665], [7.132, 2.919, 7.836], [10.142, 7.662, 5.121], [1.969, 7.443, 4.38], [3.062, 5.221, 3.095], [8.726, 8.774, 9.284], [5.409, 8.702, 0.451], [3.951, 3.609, 6.032], [9.68, 1.31, 3.276], [7.699, 9.698, 0.896], [6.77, 2.888, 10.403], [2.544, 4.442, 0.439], [7.127, 6.114, 5.151], [7.796, 5.596, 7.939], [5.892, 9.485, 8.195], [10.185, 2.123, 8.057], [0.157, 7.444, 10.203]], "Ta": [[10.202, 10.345, 3.846], [1.053, 5.603, 0.06], [0.679, 6.585, 6.04], [2.665, 7.169, 2.575], [3.757, 8.083, 5.275], [3.183, 2.896, 9.969], [4.502, 4.582, 1.683], [10.548, 2.733, 2.168], [6.674, 4.292, 9.182], [2.735, 3.691, 4.465], [6.86, 9.18, 9.823], [8.236, 7.385, 4.404], [5.602, 2.723, 6.766], [0.593, 3.558, 7.771]], "Zr": [[6.668, 10.101, 6.18], [2.021, 0.715, 5.985], [5.933, 9.538, 2.328], [0.344, 0.884, 9.574], [3.519, 5.419, 7.16], [7.56, 1.352, 0.576], [2.316, 10.616, 1.5], [9.01, 6.575, 9.25], [5.094, 1.48, 3.578], [4.476, 7.188, 10.059], [9.565, 9.358, 6.918], [9.699, 8.921, 0.574], [1.503, 8.406, 8.947], [6.334, 6.708, 6.916], [8.334, 5.145, 1.602], [4.34, 0.186, 8.758]]}}, "run_times": ["melt and quench on the learned potential PET-MAD-S 1.6 (with VASP's single points, to correct its pressure), 6 runs (97 atoms): 6,082 to 6,487 s each on 4 vCPUs (AMD EPYC, Intel Xeon).", "r²SCAN+rVV10 relaxation in VASP, 6 runs (97 atoms): 299 to 1,102 s each on 16 vCPUs (AMD EPYC, Intel Xeon).", "r²SCAN response to a field in VASP, 4 runs (97 atoms): 946 to 2,533 s each on 16 vCPUs (AMD EPYC, Intel Xeon).", "r²SCAN+rVV10 force constants in VASP, 4 runs (97 atoms): 512 to 676 s each on 16 vCPUs (AMD EPYC).", "r²SCAN+rVV10 elastic constants in VASP, 6 runs (97 atoms): 746 to 2,002 s each on 16 vCPUs (AMD EPYC, Intel Xeon).", "HSE06 levels in VASP, 4 runs (97 atoms): 162 to 438 s each on 16 vCPUs (AMD EPYC, Intel Xeon).", "r²SCAN optical spectrum in VASP, 4 runs (97 atoms): 579 to 1,403 s each on 16 vCPUs (AMD EPYC, Intel Xeon)."]}